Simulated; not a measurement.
{"formula": "AgCrO4", "space_group": "Cmcm", "property": "band gap", "method": {"name": "HSE06, without phonons or spin–orbit coupling", "program": "dft", "known_error": "We have no test on such magnets, and in our tests on 44 magnetic insulators of 3d metals HSE06 missed the measured gap by 0.7 eV on average."}, "notes": ["Whether the gap is direct is judged in the zone of the magnetic cell, which is twice as large as the crystal's primitive cell and folds its bands.", "The remaining notes are on the crystal's structure and ground state.", "Without a U, r²SCAN can turn an insulating oxide or halide with moments into a metal.", "r²SCAN can give a metal moments that are too large, or that the real one lacks, and can choose the wrong order."], "structure": {"cell": {"a": 5.709, "b": 8.33, "c": 7.055}, "sites": [["Ag", "4a", 0, 0, 0], ["Cr", "4c", 0, 0.3509, 0.25], ["O", "8f", 0, 0.2419, 0.0561], ["O", "8g", 0.2381, 0.4646, 0.25]], "relaxed_in": "r²SCAN", "starting_structure": "a calculated one from the Materials Project"}, "values": {"band_gap_eV": 1.19, "gap_type": "indirect", "least_direct_gap_eV": 1.52, "sizes_of_the_largest_moments_within_atomic_spheres_μB": {"Ag": 0.47}}, "ground_state": {"method": "r²SCAN", "program": "dft", "energy_above_hull_meV_per_atom": 53, "band_gap_eV": 0.0, "magnetic_order": "antiferromagnetic"}, "notes_on_the_results": {"notes": ["The structure was relaxed as a metal's, since r²SCAN leaves it no gap."]}, "run_times": {"this_property": ["HSE06 single point with band energies, 2 runs (24 atoms, 54 k-points, spin-polarised): 2.3 min (bands at 9 k-points) and 2.6 min (bands at 4 k-points) on 16 vCPUs (AMD EPYC)."]}}